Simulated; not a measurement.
{"formula": "SnB2O3F2", "space_group": "P31m", "property": "point defect", "of": {"defect": "N on O's site"}, "method": {"name": "DD-RSH-CAM supercell at one k-point, with the atoms held where r²SCAN+rVV10 left them after a search in PBEsol, and corrected for its size", "program": "VASP 6.6.1, with our DFT code for the band gap and the permittivities, and pydefect 0.10.1 for the correction", "known_error": "Four deep acceptors' levels were 0.4 to 1.2 eV deeper than measured."}, "notes": ["Charges from +1 to −1 were calculated, in a supercell of 96 atoms whose images lie 10.1 Å apart. There, at one mean-value k-point, away from Γ, VASP relaxed nine defect structures with PBEsol, and then, with r²SCAN+rVV10, the best at each charge that the defect held. A relaxation stops, often at its first step in the second functional, once it is predicted to gain under 4 meV more in the first or 8 meV in the second, and that gain is counted. One that runs out of steps may have up to 50 meV left. The size correction (after Kumagai and Oba) uses a static permittivity of 8.9 to 12.7 by axis.", "Only the nearest neighbours are listed, so longer bonds may be left out.", "In our tests on nine oxides of Zn, Cd or main-group metals, DD-RSH-CAM's gap was always wider than the measured one, by 0.7 eV on average. So this gap may be too wide, and levels may lie nearer one edge or both than is given.", "The remaining notes are on the crystal's structure and ground state.", "The gap in r²SCAN+rVV10 is typically 20 to 30% too narrow, by our tests."], "caution": "Some of these results are doubtful; see the notes after them.", "structure": {"cell": {"a": 4.497, "c": 4.67}, "sites": [["Sn", "1a", 0, 0, 0], ["B", "2b", "1/3", "2/3", 0.4104], ["O", "3c", 0.3924, 0, 0.3059], ["F", "2b", "1/3", "2/3", 0.7148]], "relaxed_in": "r²SCAN+rVV10", "starting_structure": "a calculated one from the Open Quantum Materials Database"}, "values": {"host_band_gap_eV": 7.18, "stable_charges": null, "transition_levels": [{"charges": "+1/0", "above_valence_band_eV": null, "below_conduction_band_eV": null}, {"charges": "0/-1", "above_valence_band_eV": 2.32, "below_conduction_band_eV": 4.86}]}, "ground_state": {"method": "r²SCAN+rVV10", "program": "our DFT code", "energy_above_hull_meV_per_atom": 0, "magnetic_order": "none"}, "notes_on_the_results": {"notes": ["VASP then ran DD-RSH-CAM on three of the defect's structures and on the perfect cell, with the atoms held. Those are the states that were stable in r²SCAN or might become so, and the hybrid hasn't tested any other charge. The valence-band top is the perfect cell's highest level, moved by r²SCAN's step from its k-point to the true top, and the gap of 7.2 eV is DD-RSH-CAM's by our DFT code. These values leave out spin–orbit coupling, which narrows the ground state's gap by 0.05 eV. DD-RSH-CAM's share of exact exchange falls from 100% at short range to 30% at long range, which is the inverse of the crystal's electronic permittivity, and is half way between at 0.3 Å.", "The study in r²SCAN has these doubts. At a charge of +1, but for the move of the valence-band top to HSE06's, holes are bound hardly more deeply than in the perfect crystal, if at all, and may lie on the host. So that charge isn't counted. Whether a charge more positive than 0 is stable isn't known, since that turns on an energy that this method can't give. The hybrid ran only on its structures, so a level beside a charge of +1 isn't settled here either.", "As the Fermi level rises through the gap, the defect's charge seems to go from +1 to 0, then −1. (+1/0) isn't settled, and came out 0.64 eV above the valence-band top and 6.54 eV below the conduction-band bottom. (0/−1) lies 2.32 eV above the valence-band top and 4.86 eV below the conduction-band bottom.", "Counting from the valence-band top, the study from r²SCAN+rVV10's energies, in HSE06's gap of 5.8 eV, has (+1/0) at 0.28 eV; (0/−1) at 1.51 eV. That puts (+1/0) 5.52 eV and (0/−1) 4.30 eV below HSE06's conduction-band bottom. Not all of that study's levels are settled.", "At a charge of −1, it has 2 B at 1.48 Å and 1 Sn at 2.13 Å, where O had 2 B at 1.47 Å and 1 Sn at 2.27 Å. At a charge of 0, with one unpaired electron and 78% of the atoms' spin on one Sn and one N, it has 2 B at 1.50 Å and 1 Sn at 2.01 Å, where O had 2 B at 1.47 Å and 1 Sn at 2.27 Å. At a charge of +1, it has 2 B at 1.52 Å and 1 Sn at 2.01 Å, where O had 2 B at 1.47 Å and 1 Sn at 2.27 Å.", "At a charge of +1, DD-RSH-CAM leaves a force of 1.3 eV/Å, net of any in the perfect cell, on an atom, so that state might gain up to some tenths of an eV by relaxing."]}, "run_times": {"this_property": ["Our DFT code, r²SCAN DFPT permittivity and Born charges with their ground state (8 atoms, 5×5×5 k-mesh, further k-points of its own for the field's response): 7 s on 4 vCPUs (AMD EPYC).", "Our DFT code, RPA@r²SCAN dielectric matrix at one q-point with its ground state (8 atoms, 2×2×2 k-mesh, 734 empty bands, 150 eV screening cutoff): 12 s on 4 vCPUs (Intel Xeon).", "Our DFT code, DD-RSH-CAM single point (8 atoms, 81 k-points): 17 s on 16 vCPUs (Intel Xeon).", "Our DFT code, DD-RSH-CAM's screened stand-in single point with band energies (8 atoms, 81 k-points, bands at 3 k-points): 27 s on 16 vCPUs (Intel Xeon).", "Our DFT code, r²SCAN single point (8 atoms, 5×5×5 k-mesh): 3 s on 4 vCPUs (Intel Xeon 6975P-C).", "Our DFT code, r²SCAN single point (8 atoms, 648 k-points): 11 s on 4 vCPUs (Intel Xeon).", "Our DFT code, r²SCAN single point with band energies, 3 runs (8 atoms): from 6 s (5×5×5 k-mesh, bands at 24 k-points) to 11 s (5×5×5 k-mesh, bands at 108 k-points) on 4 vCPUs (Intel Xeon), summing to 24 s.", "Our DFT code, HSE06 single point with band energies (8 atoms, 81 k-points, bands at 3 k-points): 16 s on 16 vCPUs (Intel Xeon).", "Our DFT code, r²SCAN DFPT Γ-point phonons, permittivity and Born charges with their ground state (8 atoms, 5×5×5 k-mesh, further k-points of its own for the field's response): 33 s on 4 vCPUs (Intel Xeon).", "pydefect, finite-size charge corrections, 10 runs: 2 to 3 s each on 4 vCPUs (AMD EPYC), summing to 25 s.", "Its runs, timed or not, include those on the perfect crystal, and the semilocal search for the defect's structures."]}}